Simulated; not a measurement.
{"formula": "Ge8Se7S", "space_group": "P-1", "property": "vacancy", "of": {"defect": "S vacancy", "charge": 0}, "method": {"name": "r²SCAN+rVV10 supercell, relaxed in a fixed cell", "program": "dft", "known_error": "In 25 pure metals the vacancy's energy was 0.3 eV from the measured one on average and up to 1.1 eV off, and five vacancies other than O's in compounds with a gap were 0.2 to 1.1 eV too low; no alloy or metallic compound was checked, and of magnetic compounds only two oxides, whose O vacancies were 0.3 and 0.9 eV too high."}, "notes": ["It is in a supercell of 96 atoms that repeats every 12.4 Å.", "In the compound the chemical potential of S is at most its element's, and wherever it is lower, the vacancy costs less by as much.", "Only the neutral defect was calculated, though in a crystal with a gap a charged one may cost less."], "caution": "The crystal's structure or ground state is in some doubt; see the notes after the results.", "structure": {"cell": {"a": 8.805, "b": 8.805, "c": 11.539, "alpha": 73.81, "beta": 73.65, "gamma": 62.17}, "sites": [["Ge", "2i", 0.088, 0.2162, 0.1227], ["Ge", "2i", 0.0898, 0.4721, 0.6256], ["Ge", "2i", 0.1533, 0.0244, 0.8768], ["Ge", "2i", 0.1587, 0.7781, 0.3762], ["Ge", "2i", 0.3332, 0.7267, 0.6297], ["Ge", "2i", 0.3495, 0.4641, 0.1214], ["Ge", "2i", 0.4004, 0.2845, 0.8785], ["Ge", "2i", 0.409, 0.0274, 0.3754], ["Se", "2i", 0.0305, 0.5211, 0.1459], ["Se", "2i", 0.1023, 0.0964, 0.3512], ["Se", "2i", 0.1471, 0.1537, 0.6481], ["Se", "2i", 0.2808, 0.7701, 0.1469], ["Se", "2i", 0.358, 0.3437, 0.3496], ["Se", "2i", 0.3936, 0.4076, 0.6505], ["Se", "2i", 0.4698, 0.9778, 0.8529], ["S", "2i", 0.2156, 0.7361, 0.8467]], "relaxed_in": "r²SCAN+rVV10", "starting_structure": "an ordered model of a disordered alloy, made by putting other elements into a structure from the Materials Project or the Crystallography Open Database and relaxing it with the learned potential PET-OMat"}, "values": {"formation_energy_with_its_atom_put_in_its_element_eV": 2.52, "the_same_with_no_atom_moved_eV": 2.85, "element_as": "orthorhombic S₈ (space group Fddd)", "change_of_net_moment_muB": 0.0}, "ground_state": {"method": "r²SCAN+rVV10", "program": "dft", "energy_above_hull_meV_per_atom": 30, "magnetic_order": "none"}, "notes_on_the_results": {"notes": ["Relaxing moves the nearest atoms: 3 Ge by 0.26 to 0.42 Å inwards. The distances that shorten by 0.4 Å or more, to under 3.6 Å, are 1 Ge–Ge from 3.63 to 3.06 Å and 2 Ge–Ge from 3.91 to 3.25 Å.", "The crystal's gap in r²SCAN+rVV10 is 1.07 eV, and the vacancy leaves no level deep in it, and no free electrons or holes. Its filled levels lie in the valence band or near it, so any electrons that it frees lie that low, which doesn't rule out a deep donor.", "A learned potential (PET-OMat) gave DFT its first guess, and found no other low minimum by pushing the atoms around this vacancy. From the undistorted crystal, DFT reached the same energy.", "The remaining notes are on the crystal's structure and ground state.", "At its size, the gap in r²SCAN+rVV10 is typically 20 to 40% too narrow, by our tests, and can be under half the real one."]}, "run_times": {"this_property": ["The learned potential PET-OMat, relaxations of a supercell with a vacancy (95 atoms, 1 defect position): 64 s on 16 vCPUs (AMD EPYC).", "r²SCAN+rVV10 relaxation in a fixed cell, 3 runs (4 k-points): from 86 s (96 atoms, 5 steps) to 2.6 min (95 atoms, 11 steps) on 16 vCPUs (AMD EPYC), summing to 5.7 min.", "r²SCAN+rVV10 single point, 8 runs: from 17 s (32 atoms, 12 k-points) to 2.2 min (95 atoms, 4 k-points, spin-polarised) on 16 vCPUs (AMD EPYC), summing to 11 min.", "Together these used 4.7 vCPU-hours.", "Its runs, timed or not, include those on the perfect crystal, but not any shared ones behind its element's energy."]}}